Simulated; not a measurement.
{"step": "SiF2I* → SiF2* + I*", "face": "tetragonal WSi₂(112)", "about": "Part of a network of reactions for the thermal atomic layer deposition of WSi2 on itself. The slab was cut from the crystal at rev-vdW-DF2's lattice (a = 3.226, c = 7.858 Å), and is 8.4 Å thick, with its lowest 57% of atoms held and Si outermost. In rev-vdW-DF2 it had the lowest surface energy of 19 endings of 9 low-index faces that aren't polar, each in its smallest cell, at chemical potentials midway between those of the film's equilibria with its two neighbouring solids. In rev-vdW-DF2's tests of this slab with Cl, CO and an adatom, a finer k-mesh than the energies' moved an energy of adsorption by up to 0.005 eV (0.3%), a wider cell (where the site was the same) by 0.04 eV (2.4%), and more held layers by 0.09 eV (5.5%), where the percentages are of those energies' mean size. Its outer atoms shift off their symmetric places, in patterns that lie within 0.02 eV a cell of one another. The film is taken to be this form of the crystal, though it may grow in another, or be amorphous.", "method": "Plane-wave PAW DFT in our DFT code. rev-vdW-DF2 made the structures and vibrations, from starts that learned potentials proposed, and r²SCAN+rVV10, optB88-vdW and RPBE are single points on those structures. optB88-vdW is close kin to rev-vdW-DF2, so their agreement shows little, and RPBE has no dispersion, so it binds large fragments too weakly. A star marks what is adsorbed. Each fragment is alone in its cell on a clean face, where a film that grows is crowded and rough. Energies are electronic, with no zero-point energy unless they say so. The slab is W24Si60, with its lowest 48 atoms held, in a cell of 1.24 nm² by 25 Å, with a dipole correction. Its k-mesh is 2×2 shifted for structures and 3×3 for energies, which are extrapolated from a Gaussian smearing of 0.2 eV. Each energy had a search for lower electronic states. rev-vdW-DF2's also tested for a magnet, and the other methods have spin only where it found one. Wavenumbers are with the slab held still, so by the reduced mass the stretch of a bond to one of its atoms is too low, by up to about half where that atom is much the lighter. Reactants and products are each at their lowest found, and apart, from runs that aren't among those timed here. Atoms count as bonded within 1.22 times the sum of their covalent radii plus 0.1 Å, and hollows of different stacking aren't told apart.", "search": "The learned potential PET-MAD began 18 scans and 40 guesses with the bonds half made, and refined the lowest, which it also tried at 24 other places. Another learned potential climbed from 32 copies of the lowest tops. DFT tried 1 of the lowest paths, and a lower one may exist. Moves between sites and conformers are taken to be faster than the step. One calculator jumped between all these structures, which is the likely cause of any warning on its trajectory's energy.", "known_errors": ["Against 15 barriers of small molecules on Ru, Rh, Ir and NiAl, derived from measurements (three are those of functionals that match molecular beams, one of them RPBE), the mean absolute error was 0.41 eV (46% of the mean size) in rev-vdW-DF2, 0.50 (55%) in r²SCAN+rVV10, 0.35 (39%) in optB88-vdW and 0.16 (18%) in RPBE. On average rev-vdW-DF2 put the 7 from the gas 0.56 eV (77%) too low, the 5 splittings on the surface 0.29 eV (31%) too low and the 3 recombinations 0.28 eV (22%) too high. In rev-vdW-DF2, 29 differences between them of over 0.2 eV (0.87 on average) were 58% off, and 86% had the right sign. So rev-vdW-DF2 missed our pass mark (0.2 eV and 25%, with differences under 50% off and 85% right in sign). RPBE met it. Trends between faces are barely tested. No measured case had a halogen, a precursor or a large ligand, or was on Mo or a silicide.", "A random 162 steps were searched again on PET-MAD alone, about three times as hard and from another seed. In rev-vdW-DF2 its top was over 0.1 eV lower (about 14% of a typical barrier) in 24, and that much higher in 11. Only 10 of the lower ones were converged saddles that lead to the products, and those were at most 0.5 eV lower.", "As a test of the program alone, VASP made r²SCAN+rVV10 single points on the same structures for 1099 steps of smaller fragments without spin. Its barriers differed from our DFT code's by a mean 0.004 eV (0.6% of their mean size), and by at most 0.03."], "outcome": "The top is a saddle that was converged on DFT's forces, with a negative curvature along its mode. DFT relaxations from its two sides gave the structures before and after it. Those could stop at 0.05 eV/Å, so either may be a shelf and no true minimum.", "top_above_the_reactants_eV": {"rev-vdW-DF2": 0.06, "r²SCAN+rVV10": 0.01, "optB88-vdW": 0.15, "RPBE": 0.36, "range": "0.35 eV, 241% of their mean size (0.14 eV without RPBE)"}, "reaction_energy_eV": {"rev-vdW-DF2": -0.38, "r²SCAN+rVV10": -0.48, "optB88-vdW": -0.32, "RPBE": -0.24, "range": "0.24 eV, 68% of their mean size (0.16 eV without RPBE)", "signs": "agree"}, "rates": {"about": "By transition-state theory, at kT/h over the highest in free energy of the top and the two sides, with no tunnelling, diffusion or count of equivalent paths. Where two fragments meet, a constant is per site, and is to be multiplied by both coverages. The adsorbate's atoms vibrate harmonically on a rigid slab, with imaginary modes and those under 50 cm⁻¹ raised to that, which understates the entropy of what is loosely bound.", "°C": [200, 300, 400], "forward": {"rev-vdW-DF2_zero_point_change_to_the_top_eV": -0.02, "rev-vdW-DF2_prefactor_over_the_top_at_300_°C_per_s": "1.2e+12", "log10_rate_constant_per_s": {"rev-vdW-DF2": [11.6, 11.7, 11.7], "r²SCAN+rVV10": [12.1, 12.1, 12.1], "optB88-vdW": [10.6, 10.9, 11.1], "RPBE": [8.4, 9.0, 9.5], "range": [3.7, 3.1, 2.6], "range_without_RPBE": [1.5, 1.2, 1.0]}}, "backward": {"rev-vdW-DF2_zero_point_change_to_the_top_eV": -0.01, "rev-vdW-DF2_prefactor_over_the_top_at_300_°C_per_s": "1.7e+12", "log10_rate_constant_per_s": {"rev-vdW-DF2": [7.6, 8.4, 9.0], "r²SCAN+rVV10": [7.0, 8.0, 8.6], "optB88-vdW": [7.3, 8.1, 8.8], "RPBE": [5.9, 7.0, 7.8], "range": [1.7, 1.4, 1.2], "range_without_RPBE": [0.6, 0.4, 0.4]}}}, "in_rev-vdW-DF2": {"apart": {"SiF2I*": "Si to 1 Si", "SiF2*": "Si to 1 Si and 1 W", "I*": "I to 1 Si"}, "along_the_path": {"before": {"eV_against_the_top_on_the_structures_mesh": -0.02, "parting_Si2–I4_Å": 2.77, "bonded": "Si to 2 Si and 1 W; I to 1 Si"}, "top": {"eV_against_the_top_on_the_structures_mesh": 0.0, "parting_Si2–I4_Å": 3.08, "bonded": "Si to 2 Si and 1 W; I to 1 Si"}, "after": {"eV_against_the_top_on_the_structures_mesh": -0.02, "parting_Si2–I4_Å": 3.48, "bonded": "Si to 1 Si and 1 W; I to 1 Si"}}, "at_the_top": {"bonds_to_the_slab_Å": {"Si2–W(s)": [2.44], "Si2–Si(s)": [2.61, 2.87], "I4–Si(s)": [2.57]}, "own_bonds_Å": {"F1–Si2": 1.61, "Si2–F3": 1.62, "Si2–I4": 3.08}, "bader_charge_e": -0.47, "bader_charges_e": {"F1": -0.87, "Si2": 1.67, "F3": -0.86, "I4": -0.4}, "work_function_eV": {"clean": 4.63, "with_it": 4.85}, "d_band_centre_of_the_bonded_atoms_when_clean_eV": -0.31, "largest_move_of_a_slab_atom_Å": 0.79, "wavenumbers_cm-1": "26 31 63 86 124 155 179 200 207 361 802 833", "structure_Å": "F1 0.00 0.00 1.94; Si2 -0.37 1.38 1.21; F3 0.06 2.47 2.32; I4 -3.07 0.85 2.60; W(s) -0.96 1.88 -1.10; Si(s) 1.56 1.04 -0.51; Si(s) -2.88 0.61 0.04"}}, "doubts": ["Some of these results are doubtful; see the notes after them."], "notes_on_the_results": {"doubts": ["On a rigid slab the saddle has no imaginary mode, so its lowest one is left out of the rates.", "The top moves an atom of the slab by 0.79 Å, so it doesn't simply lie on the face as that was cut."]}, "run_times": ["a search for a fragment's poses with the learned potential PET-MAD (88 atoms): 485 s on 16 vCPUs (AMD EPYC).", "a search for a step's saddles with the learned potential PET-MAD (88 atoms): 1,405 s on 16 vCPUs (AMD EPYC).", "rev-vdW-DF2 search for a saddle and its ends in our DFT code, with the learned potential PET-MAD choosing the steps (88 atoms): 448 s on 16 vCPUs (Intel Xeon).", "rev-vdW-DF2 relaxation of a slab in our DFT code (84 atoms): 26 s on 16 vCPUs (AMD EPYC).", "rev-vdW-DF2 single point on a slab in our DFT code, with a search for lower electronic states, 3 runs (84 to 88 atoms): 16 to 298 s each on 16 vCPUs (AMD EPYC).", "r²SCAN+rVV10 single point on a slab in our DFT code, with a search for lower electronic states, 2 runs (84 to 88 atoms): 82 to 146 s each on 16 vCPUs (AMD EPYC).", "optB88-vdW single point on a slab in our DFT code, with a search for lower electronic states, 2 runs (84 to 88 atoms): 29 to 90 s each on 16 vCPUs (AMD EPYC, Intel Xeon).", "RPBE single point on a slab in our DFT code, with a search for lower electronic states, 2 runs (84 to 88 atoms): 19 to 31 s each on 16 vCPUs (AMD EPYC).", "searches for saddles and their ends with a learned potential, and not DFT (88 atoms): 18 s on one shared H100.", "rev-vdW-DF2 force constants of an adsorbate by finite differences in our DFT code (88 atoms): 664 s on 16 vCPUs (Intel Xeon)."]}